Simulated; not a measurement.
{"formula": "Pr2Ti2O5S2", "space_group": "I4/mmm", "property": "electric field gradients and quadrupole couplings", "method": {"name": "r²SCAN", "program": "our DFT code", "known_error": "In our tests on 74 crystals, 83 quadrupole couplings of various elements lay typically 10% from the measured ones, and within 25% four times in five, though small ones can be far off."}, "notes": ["The gradients are for atoms at rest. Vzz is the tensor's principal value of largest size. A coupling is the size of eQVzz/h, for the isotope's tabulated quadrupole moment Q (Stone, IAEA, INDC(NDS)-0833, 2021). A site's number counts its element's sites in the structure's order.", "Any hyperfine field from the 4f moments of Pr is left out.", "The remaining notes are on the crystal's structure and ground state.", "Pr is calculated as trivalent, with its 4f electrons held in the core, so their moment and levels are left out. Its PAW file is pslibrary's, regenerated with an added f projector that was set by agreement with VASP.", "Pr's filled 4f level can really lie above the anions' bands, and narrow the gap greatly.", "The gap in r²SCAN is typically 20 to 30% too narrow, by our tests."], "values": {"sites": {"Pr": {"Vzz_1e21_V_per_m2": null}, "Ti": {"Vzz_1e21_V_per_m2": 2.42, "asymmetry": 0.0, "Vzz_axis": "along c (towards a neighbouring O)", "isotope": "49Ti", "quadrupole_coupling_size_MHz": 14.5, "highest_NQR_line_MHz": 3.1}, "O1": {"Vzz_1e21_V_per_m2": 2.08, "asymmetry": 0.0, "isotope": "17O", "quadrupole_coupling_size_MHz": 1.28, "highest_NQR_line_MHz": 0.385}, "O2": {"Vzz_1e21_V_per_m2": 3.52, "asymmetry": 0.36, "isotope": "17O", "quadrupole_coupling_size_MHz": 2.18, "highest_NQR_line_MHz": 0.638}, "S": {"Vzz_1e21_V_per_m2": 1.57, "asymmetry": 0.0, "isotope": "33S", "quadrupole_coupling_size_MHz": 2.64, "highest_NQR_line_MHz": 1.32}}}, "structure": {"cell": {"a": 3.866, "c": 23.421}, "sites": [["Pr", "4e", 0, 0, 0.3351], ["Ti", "4e", 0, 0, 0.0765], ["O", "2a", 0, 0, 0], ["O", "8g", 0, 0.5, 0.0949], ["S", "4e", 0, 0, 0.2029]], "relaxed_in": "r²SCAN", "starting_structure": "a measured one from the Crystallography Open Database"}, "ground_state": {"method": "r²SCAN", "program": "our DFT code", "energy_above_hull_meV_per_atom": 0, "magnetic_order_without_4f_moments": "none"}, "notes_on_the_results": {"notes": ["In 10²¹ V/m², Vzz comes out as +5.65 (asymmetry 0.00) at Pr. That isn't given as a value, since the 4f electrons are frozen as a round shell, which leaves out their own gradient."]}, "run_times": {"this_property": ["Our DFT code, r²SCAN single point with electric field gradients (11 atoms, 256 k-points): 10 s on 4 vCPUs (AMD EPYC)."]}}